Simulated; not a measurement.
{"series": "A free film of tetragonal (P4₂/nmc) ZrO2 with (110) faces, 6 layers of cations thick, at its crystal's own lattice, with n × (HF taken up) on each face of the cell", "what_changes": "the number n", "about": "These values are gathered from the members' own records, and the series may have further members that aren't given here. A pair of members is compared in the methods that have both. The methods disagree on it if two put it in opposite orders, each by more than any stated margin, and it's otherwise too close to tell if one is within that margin. Signs are counted likewise. A percentage is null where the mean size is within the margin. Agreement between methods doesn't show that they're right.", "quantities": [{"quantity": "the mean surface energy of its two faces, against free HF at 0 K, in J/m²", "methods_and_checks": ["Single points, in VASP unless another code is named, on r²SCAN+rVV10 structures that the learned potential PET-MAD searched, at 0 K with static nuclei. One-shot HSE06 is HSE06's energy and levels on r²SCAN+rVV10's orbitals, without self-consistency. It hasn't been checked against measurements. A search with twice the effort, from another seed, found a lower form, by over 0.02 J/m², in 3 of 34 films with an ending or moved ions that keep their phase. The largest gain was 0.09 J/m², or 8% of their mean surface energy. The records give the forms so found, but a film with no such start may have missed as much."], "members": [{"member": "n = 1", "note": "A film that we count as having left this phase is 0.59 J/m² lower in r²SCAN+rVV10. Any faces with which it leaves its phase are passed over, so its faces needn't be those that it has at other thicknesses. The bare film that its change counts from is only metastable, 0.54 J/m² over one that has left the phase, in r²SCAN+rVV10.", "r²SCAN+rVV10": 0.662, "r²SCAN": 0.483, "PBEsol": 0.501, "LDA": 0.548, "one-shot HSE06": 0.494, "HSE06": 0.491}, {"member": "n = 2", "note": "A film that we count as having left this phase is 0.02 J/m² lower in r²SCAN+rVV10. The bare film that its change counts from is only metastable, 0.54 J/m² over one that has left the phase, in r²SCAN+rVV10.", "r²SCAN+rVV10": -1.002, "r²SCAN": -1.082, "PBEsol": -0.949, "LDA": -1.207, "one-shot HSE06": -0.917, "HSE06": -0.922}], "agreement": {"margin": 0.02, "all methods": {"on_each_member's_sign": {"agree": 2, "disagree": 0}, "on_each_pair's_order": {"agree": 1, "disagree": 0}}, "r²SCAN against r²SCAN+rVV10": {"on_each_member's_sign": {"agree": 2, "disagree": 0}, "on_each_pair's_order": {"agree": 1, "disagree": 0}, "mean_difference": -0.13, "mean_absolute_difference_as_percent_of_the_mean_size": 15.6, "mean_absolute_difference_in_changes_between_members_as_percent_of_their_mean_size": 5.9}, "PBEsol against r²SCAN+rVV10": {"on_each_member's_sign": {"agree": 2, "disagree": 0}, "on_each_pair's_order": {"agree": 1, "disagree": 0}, "mean_difference": -0.054, "mean_absolute_difference_as_percent_of_the_mean_size": 12.9, "mean_absolute_difference_in_changes_between_members_as_percent_of_their_mean_size": 12.9}, "LDA against r²SCAN+rVV10": {"on_each_member's_sign": {"agree": 2, "disagree": 0}, "on_each_pair's_order": {"agree": 1, "disagree": 0}, "mean_difference": -0.16, "mean_absolute_difference_as_percent_of_the_mean_size": 19.2, "mean_absolute_difference_in_changes_between_members_as_percent_of_their_mean_size": 5.5}, "one-shot HSE06 against r²SCAN+rVV10": {"on_each_member's_sign": {"agree": 2, "disagree": 0}, "on_each_pair's_order": {"agree": 1, "disagree": 0}, "mean_difference": -0.0415, "mean_absolute_difference_as_percent_of_the_mean_size": 15.2, "mean_absolute_difference_in_changes_between_members_as_percent_of_their_mean_size": 15.2}, "HSE06 against r²SCAN+rVV10": {"on_each_member's_sign": {"agree": 2, "disagree": 0}, "on_each_pair's_order": {"agree": 1, "disagree": 0}, "mean_difference": -0.0455, "mean_absolute_difference_as_percent_of_the_mean_size": 15.1, "mean_absolute_difference_in_changes_between_members_as_percent_of_their_mean_size": 15.1}}}, {"quantity": "the film's energy over the compound's usual crystal, against free HF at 0 K, in meV per cation", "methods_and_checks": ["Single points, in VASP unless another code is named, on r²SCAN+rVV10 structures that the learned potential PET-MAD searched, at 0 K with static nuclei. One-shot HSE06 is HSE06's energy and levels on r²SCAN+rVV10's orbitals, without self-consistency. It hasn't been checked against measurements. A search with twice the effort, from another seed, found a lower form, by over 0.02 J/m², in 3 of 34 films with an ending or moved ions that keep their phase. The largest gain was 0.09 J/m², or 8% of their mean surface energy. The records give the forms so found, but a film with no such start may have missed as much."], "members": [{"member": "n = 1", "note": "A film that we count as having left this phase is 0.59 J/m² lower in r²SCAN+rVV10. Any faces with which it leaves its phase are passed over, so its faces needn't be those that it has at other thicknesses. The bare film that its change counts from is only metastable, 0.54 J/m² over one that has left the phase, in r²SCAN+rVV10.", "r²SCAN+rVV10": 243.1, "r²SCAN": 212.8, "PBEsol": 216.4, "LDA": 205.4, "one-shot HSE06": 232.6, "HSE06": 230.5}, {"member": "n = 2", "note": "A film that we count as having left this phase is 0.02 J/m² lower in r²SCAN+rVV10. The bare film that its change counts from is only metastable, 0.54 J/m² over one that has left the phase, in r²SCAN+rVV10.", "r²SCAN+rVV10": -215.0, "r²SCAN": -218.0, "PBEsol": -182.5, "LDA": -277.3, "one-shot HSE06": -155.8, "HSE06": -158.4}], "agreement": {"margin": 3.0, "all methods": {"on_each_member's_sign": {"agree": 2, "disagree": 0}, "on_each_pair's_order": {"agree": 1, "disagree": 0}}, "r²SCAN against r²SCAN+rVV10": {"on_each_member's_sign": {"agree": 2, "disagree": 0}, "on_each_pair's_order": {"agree": 1, "disagree": 0}, "mean_difference": -16.6, "mean_absolute_difference_as_percent_of_the_mean_size": 7.3, "mean_absolute_difference_in_changes_between_members_as_percent_of_their_mean_size": 6.0}, "PBEsol against r²SCAN+rVV10": {"on_each_member's_sign": {"agree": 2, "disagree": 0}, "on_each_pair's_order": {"agree": 1, "disagree": 0}, "mean_difference": 2.9, "mean_absolute_difference_as_percent_of_the_mean_size": 12.9, "mean_absolute_difference_in_changes_between_members_as_percent_of_their_mean_size": 12.9}, "LDA against r²SCAN+rVV10": {"on_each_member's_sign": {"agree": 2, "disagree": 0}, "on_each_pair's_order": {"agree": 1, "disagree": 0}, "mean_difference": -50.0, "mean_absolute_difference_as_percent_of_the_mean_size": 21.8, "mean_absolute_difference_in_changes_between_members_as_percent_of_their_mean_size": 5.4}, "one-shot HSE06 against r²SCAN+rVV10": {"on_each_member's_sign": {"agree": 2, "disagree": 0}, "on_each_pair's_order": {"agree": 1, "disagree": 0}, "mean_difference": 24.3, "mean_absolute_difference_as_percent_of_the_mean_size": 15.2, "mean_absolute_difference_in_changes_between_members_as_percent_of_their_mean_size": 15.2}, "HSE06 against r²SCAN+rVV10": {"on_each_member's_sign": {"agree": 2, "disagree": 0}, "on_each_pair's_order": {"agree": 1, "disagree": 0}, "mean_difference": 22.0, "mean_absolute_difference_as_percent_of_the_mean_size": 15.1, "mean_absolute_difference_in_changes_between_members_as_percent_of_their_mean_size": 15.1}}}, {"quantity": "the film's gap, in eV", "methods_and_checks": ["Single points, in VASP unless another code is named, on r²SCAN+rVV10 structures that the learned potential PET-MAD searched, at 0 K with static nuclei. One-shot HSE06 is HSE06's energy and levels on r²SCAN+rVV10's orbitals, without self-consistency. The crystals' ionisation energies in HSE06, one-shot or self-consistent, against 9 from photoemission on oxides and GaN: 7% off on average (our mark is 10%), and 3 are too large in size; the changes between them are 71% off (mark 50%), and 24 of 27 go the right way. This missed our marks. A search with twice the effort, from another seed, found a lower form, by over 0.02 J/m², in 3 of 34 films with an ending or moved ions that keep their phase. The largest gain was 0.09 J/m², or 8% of their mean surface energy. The records give the forms so found, but a film with no such start may have missed as much. With hydrogen on the faces, the levels depend on which of several nearly tied arrangements is lowest. In 33 of our first 94 watered films with several forms, those within 0.1 eV of each other differed by over 0.5 eV in the vacuum's step, and by up to 1.9 eV, or 30% of an ionisation energy. One-shot gaps are wider than self-consistent ones by 10% in TiO2, 32% in CeO2, and within 5% of them in our other compounds that had both."], "members": [{"member": "n = 1", "note": "A film that we count as having left this phase is 0.59 J/m² lower in r²SCAN+rVV10. Any faces with which it leaves its phase are passed over, so its faces needn't be those that it has at other thicknesses. The bare film that its change counts from is only metastable, 0.54 J/m² over one that has left the phase, in r²SCAN+rVV10.", "r²SCAN+rVV10": 4.32, "one-shot HSE06": 5.61, "HSE06": 5.48}, {"member": "n = 2", "note": "A film that we count as having left this phase is 0.02 J/m² lower in r²SCAN+rVV10. The bare film that its change counts from is only metastable, 0.54 J/m² over one that has left the phase, in r²SCAN+rVV10.", "r²SCAN+rVV10": 4.73, "one-shot HSE06": 5.98, "HSE06": 5.88}], "agreement": {"margin": 0.05, "all methods": {"on_each_member's_sign": {"agree": 2, "disagree": 0}, "on_each_pair's_order": {"agree": 1, "disagree": 0}}, "one-shot HSE06 against r²SCAN+rVV10": {"on_each_member's_sign": {"agree": 2, "disagree": 0}, "on_each_pair's_order": {"agree": 1, "disagree": 0}, "mean_difference": 1.27, "mean_absolute_difference_as_percent_of_the_mean_size": 28.1, "mean_absolute_difference_in_changes_between_members_as_percent_of_their_mean_size": 9.8}, "HSE06 against r²SCAN+rVV10": {"on_each_member's_sign": {"agree": 2, "disagree": 0}, "on_each_pair's_order": {"agree": 1, "disagree": 0}, "mean_difference": 1.15, "mean_absolute_difference_as_percent_of_the_mean_size": 25.5, "mean_absolute_difference_in_changes_between_members_as_percent_of_their_mean_size": 2.4}}}, {"quantity": "the crystal's ionisation energy through the film's faces, as their mean, in eV", "methods_and_checks": ["Single points, in VASP unless another code is named, on r²SCAN+rVV10 structures that the learned potential PET-MAD searched, at 0 K with static nuclei. One-shot HSE06 is HSE06's energy and levels on r²SCAN+rVV10's orbitals, without self-consistency. The crystals' ionisation energies in HSE06, one-shot or self-consistent, against 9 from photoemission on oxides and GaN: 7% off on average (our mark is 10%), and 3 are too large in size; the changes between them are 71% off (mark 50%), and 24 of 27 go the right way. This missed our marks. A search with twice the effort, from another seed, found a lower form, by over 0.02 J/m², in 3 of 34 films with an ending or moved ions that keep their phase. The largest gain was 0.09 J/m², or 8% of their mean surface energy. The records give the forms so found, but a film with no such start may have missed as much. With hydrogen on the faces, the levels depend on which of several nearly tied arrangements is lowest. In 33 of our first 94 watered films with several forms, those within 0.1 eV of each other differed by over 0.5 eV in the vacuum's step, and by up to 1.9 eV, or 30% of an ionisation energy. One-shot gaps are wider than self-consistent ones by 10% in TiO2, 32% in CeO2, and within 5% of them in our other compounds that had both."], "members": [{"member": "n = 1", "note": "A film that we count as having left this phase is 0.59 J/m² lower in r²SCAN+rVV10. Any faces with which it leaves its phase are passed over, so its faces needn't be those that it has at other thicknesses. The bare film that its change counts from is only metastable, 0.54 J/m² over one that has left the phase, in r²SCAN+rVV10.", "r²SCAN+rVV10": 8.05, "one-shot HSE06": 8.77, "HSE06": 8.81}, {"member": "n = 2", "note": "A film that we count as having left this phase is 0.02 J/m² lower in r²SCAN+rVV10. The bare film that its change counts from is only metastable, 0.54 J/m² over one that has left the phase, in r²SCAN+rVV10.", "r²SCAN+rVV10": 7.58, "one-shot HSE06": 8.3, "HSE06": 8.34}], "agreement": {"margin": 0.05, "all methods": {"on_each_member's_sign": {"agree": 2, "disagree": 0}, "on_each_pair's_order": {"agree": 1, "disagree": 0}}, "one-shot HSE06 against r²SCAN+rVV10": {"on_each_member's_sign": {"agree": 2, "disagree": 0}, "on_each_pair's_order": {"agree": 1, "disagree": 0}, "mean_difference": 0.72, "mean_absolute_difference_as_percent_of_the_mean_size": 9.2, "mean_absolute_difference_in_changes_between_members_as_percent_of_their_mean_size": 0.0}, "HSE06 against r²SCAN+rVV10": {"on_each_member's_sign": {"agree": 2, "disagree": 0}, "on_each_pair's_order": {"agree": 1, "disagree": 0}, "mean_difference": 0.76, "mean_absolute_difference_as_percent_of_the_mean_size": 9.7, "mean_absolute_difference_in_changes_between_members_as_percent_of_their_mean_size": 0.0}}}, {"quantity": "the energy of the change from the bare film, against free HF at 0 K, in eV for each (HF taken up)", "methods_and_checks": ["Single points, in VASP unless another code is named, on r²SCAN+rVV10 structures that the learned potential PET-MAD searched, at 0 K with static nuclei. One-shot HSE06 is HSE06's energy and levels on r²SCAN+rVV10's orbitals, without self-consistency. It hasn't been checked against measurements. A search with twice the effort, from another seed, found a lower form, by over 0.02 J/m², in 3 of 34 films with an ending or moved ions that keep their phase. The largest gain was 0.09 J/m², or 8% of their mean surface energy. The records give the forms so found, but a film with no such start may have missed as much."], "members": [{"member": "n = 1", "note": "A film that we count as having left this phase is 0.59 J/m² lower in r²SCAN+rVV10. Any faces with which it leaves its phase are passed over, so its faces needn't be those that it has at other thicknesses. The bare film that its change counts from is only metastable, 0.54 J/m² over one that has left the phase, in r²SCAN+rVV10.", "r²SCAN+rVV10": -2.436, "r²SCAN": -2.296, "PBEsol": -2.186, "LDA": -2.649, "one-shot HSE06": -2.131, "HSE06": -2.136}, {"member": "n = 2", "note": "A film that we count as having left this phase is 0.02 J/m² lower in r²SCAN+rVV10. The bare film that its change counts from is only metastable, 0.54 J/m² over one that has left the phase, in r²SCAN+rVV10.", "r²SCAN+rVV10": -2.592, "r²SCAN": -2.441, "PBEsol": -2.29, "LDA": -2.773, "one-shot HSE06": -2.231, "HSE06": -2.234}], "agreement": {"margin": 0.03, "all methods": {"on_each_member's_sign": {"agree": 2, "disagree": 0}, "on_each_pair's_order": {"agree": 1, "disagree": 0}}, "r²SCAN against r²SCAN+rVV10": {"on_each_member's_sign": {"agree": 2, "disagree": 0}, "on_each_pair's_order": {"agree": 1, "disagree": 0}, "mean_difference": 0.146, "mean_absolute_difference_as_percent_of_the_mean_size": 5.8, "mean_absolute_difference_in_changes_between_members_as_percent_of_their_mean_size": 7.1}, "PBEsol against r²SCAN+rVV10": {"on_each_member's_sign": {"agree": 2, "disagree": 0}, "on_each_pair's_order": {"agree": 1, "disagree": 0}, "mean_difference": 0.276, "mean_absolute_difference_as_percent_of_the_mean_size": 11.0, "mean_absolute_difference_in_changes_between_members_as_percent_of_their_mean_size": 33.3}, "LDA against r²SCAN+rVV10": {"on_each_member's_sign": {"agree": 2, "disagree": 0}, "on_each_pair's_order": {"agree": 1, "disagree": 0}, "mean_difference": -0.197, "mean_absolute_difference_as_percent_of_the_mean_size": 7.8, "mean_absolute_difference_in_changes_between_members_as_percent_of_their_mean_size": 20.5}, "one-shot HSE06 against r²SCAN+rVV10": {"on_each_member's_sign": {"agree": 2, "disagree": 0}, "on_each_pair's_order": {"agree": 1, "disagree": 0}, "mean_difference": 0.333, "mean_absolute_difference_as_percent_of_the_mean_size": 13.2, "mean_absolute_difference_in_changes_between_members_as_percent_of_their_mean_size": 35.9}, "HSE06 against r²SCAN+rVV10": {"on_each_member's_sign": {"agree": 2, "disagree": 0}, "on_each_pair's_order": {"agree": 1, "disagree": 0}, "mean_difference": 0.329, "mean_absolute_difference_as_percent_of_the_mean_size": 13.1, "mean_absolute_difference_in_changes_between_members_as_percent_of_their_mean_size": 37.2}}}, {"quantity": "the mean surface stress, in N/m", "methods_and_checks": ["Single points, in VASP unless another code is named, on r²SCAN+rVV10 structures that the learned potential PET-MAD searched, at 0 K with static nuclei. One-shot HSE06 is HSE06's energy and levels on r²SCAN+rVV10's orbitals, without self-consistency. It hasn't been checked against measurements. A search with twice the effort, from another seed, found a lower form, by over 0.02 J/m², in 3 of 34 films with an ending or moved ions that keep their phase. The largest gain was 0.09 J/m², or 8% of their mean surface energy. The records give the forms so found, but a film with no such start may have missed as much."], "members": [{"member": "n = 1", "note": "A film that we count as having left this phase is 0.59 J/m² lower in r²SCAN+rVV10. Any faces with which it leaves its phase are passed over, so its faces needn't be those that it has at other thicknesses. The bare film that its change counts from is only metastable, 0.54 J/m² over one that has left the phase, in r²SCAN+rVV10.", "r²SCAN+rVV10": 2.45}, {"member": "n = 2", "note": "A film that we count as having left this phase is 0.02 J/m² lower in r²SCAN+rVV10. The bare film that its change counts from is only metastable, 0.54 J/m² over one that has left the phase, in r²SCAN+rVV10.", "r²SCAN+rVV10": 1.12}]}]}